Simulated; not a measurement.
{"formula": "VCl2", "space_group": "P-3m1", "property": "relaxed structure and ground state", "method": {"name": "PBE", "program": "dft", "in_general": "The crystal is relaxed with density functional theory in a plane-wave PAW code, using PBE, a GGA functional, with spin. DFT starts from a learned potential's guess (PET-MAD or PET-OMat) where that lies near the starting structure, and from the starting structure too where the guess goes far. A few collinear magnetic orders are tried wherever a moment survives, and the relaxation keeps the starting symmetry unless such an order lowers it. All this is at 0 K, for perfectly ordered crystals, without zero-point energy, spin–orbit coupling, a Hubbard U or long-range dispersion forces."}, "caution": "Some of these results are doubtful; see the notes after them.", "values": {"volume_Å3_per_atom": 24.81, "density_g_per_cm3": 2.72, "formation_energy_eV_per_atom": -1.227, "band_gap_eV": 1.53, "least_direct_gap_eV": 1.53, "magnetic_order": "antiferromagnetic", "net_spin_moment_μB_per_formula_unit": 0.0, "largest_atomic_spin_moment_μB": 2.32}, "structure": {"cell": {"a": 3.533, "c": 6.888}, "sites": [["V", "1a", 0, 0, 0], ["Cl", "2d", "1/3", "2/3", 0.2038]], "relaxed_in": "PBE", "starting_structure": "a calculated one from the Materials Project", "before_relaxation": {"space_group": "P-3m1", "cell": {"a": 3.639, "c": 6.091}, "sites": [["V", "1a", 0, 0, 0], ["Cl", "2d", "1/3", "2/3", 0.2217]]}}, "measured": ["Measured at an unlisted temperature: a = 3.600 Å and c = 5.830 Å (Acta Chemica Scandinavica 13, 2146, 1959; COD 1528165). The relaxed volume is 13.8% larger. Only the cell is compared, since that entry's coordinates are uncertain."], "notes_on_the_results": {"notes": ["Relaxed VCl₂: space group P-3m1, 3 atoms in the primitive cell, 24.81 Å³ per atom, 2.72 g/cm³", "Neighbours: V has 6 Cl at 2.48 Å [VCl₆ octahedron]. Cl has 3 V at 2.48 Å. The shortest V–V distance is 3.53 Å.", "The strongest bonds, judged by their lengths, form layers, and the shortest contact between those is Cl–Cl at 4.56 Å.", "Formation energy: −1.227 eV per atom, from bcc V (space group Im-3m) and Cl₂ molecules.", "Magnetism: antiferromagnetic, with no net moment. Spins are opposed in 2/3 of the V–V pairs at 3.53 Å. The moments within atomic spheres, whose radii are about 0.4 of each atom's shortest bond and so grow with it, are V ±2.32 μB.", "This is the lowest state found from 14 collinear starts. On the structure relaxed from parallel spins, rougher runs with fewer k-points give the states these energies in meV per V, by the share of V–V pairs that are opposed: this order (2/3 at 3.66 Å, 1/3 at 6.33 Å and all at 6.67 Å), −47; 2/3 at 3.66 Å, 1/3 at 6.33 Å and half at 6.67 Å, −47; 2/3 at 3.66 Å, 1/3 at 6.33 Å and none at 6.67 Å, −47; 2/3 at 3.66 Å, 2/3 at 6.33 Å and all at 6.67 Å, −46; parallel, 0. With each relaxed and with the full k-points, this state lies 90 meV per V below parallel spins. The list leaves out further states, from −46 up.", "By our own fit to the orders' energies, the V–V pairs at 3.66 Å favour opposed spins, yet this order has 1/3 of them parallel. So a non-collinear order, which this search leaves out, is likely to be lower on the undistorted crystal, although this order's distortion can make up for that.", "This order strains the crystal by up to 1.4% and shifts atoms by up to 0.08 Å, which is averaged out in the structure above.", "Band gap (PBE): 1.53 eV, direct. That is in the zone of the magnetic cell, which is 4 times as large as the crystal's primitive cell and folds its bands."]}, "run_times": {"this_calculation": ["PBE single point, 19 runs: from 3 s (3 atoms, 108 k-points, light settings) to 10 s (12 atoms, 48 k-points, spin-polarised, light settings) on 4 vCPUs (Intel Xeon), summing to 1.9 min.", "PBE relaxation, 6 runs (spin-polarised): from 6 s (6 atoms, 60 k-points, 2 steps) to 46 s (6 atoms, 64 k-points, 12 steps) on 4 vCPUs (Intel Xeon), summing to 1.7 min.", "PBE relaxation, 3 runs (spin-polarised): from 4 s (6 atoms, 288 k-points, 2 steps) to 24 s (12 atoms, 36 k-points, 12 steps) on 16 vCPUs, summing to 33 s.", "PBE single point with band energies, 3 runs (12 atoms, 144 k-points, spin-polarised): from 5 s (bands at 25 k-points) to 16 s (bands at 79 k-points) on 16 vCPUs, summing to 34 s.", "Together these used 32 vCPU-minutes."]}}